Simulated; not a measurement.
{"formula": "MgHfZr2", "space_group": "R-3m", "property": "optical response and colour of a metal", "method": {"name": "r²SCAN", "program": "dft", "known_error": "In our tests on 21 metals, its reflectance near 633 nm missed the measured one by 4 percentage points in the median, but by 19 to 28 in copper, TiN and AuAl₂, and in an earlier test by 38 in VN."}, "notes": ["The spectrum is that of independent particles, without local fields or spin–orbit coupling. The free electrons' damping isn't calculated, but taken as 0.1 eV. The transitions between bands are smeared by 0.1 eV, and their lifetimes, which would smooth peaks and dips, are left out.", "A reflectance is a flat surface's at normal incidence, and the colour is that of its mirror reflection in daylight. They and ε are means over polarisations. The film is free-standing and has that mean ε, and the sunlight is AM1.5G. The sphere is far smaller than the wavelength, and a value for a range is a mean over photon energy. The dip is the lowest clear local minimum from 390 to 750 nm, and its place is only rough.", "The lowest plasmon is taken as the first energy at which ε₁ rises through zero with an ε₂ under 2, or under 5 if that zero is sharp. The strongest peak of energy loss can lie far higher. Over 8 eV ε₁ often grazes zero, so the plasmon can be many eV wide, and another zero could have counted. Its energy hasn't been tested against measurement."], "structure": {"cell": {"a": 3.195, "c": 31.375}, "sites": [["Mg", "3a", 0, 0, 0], ["Hf", "3b", 0, 0, 0.5], ["Zr", "6c", 0, 0, 0.2474]], "relaxed_in": "r²SCAN", "starting_structure": "a calculated one from the Alexandria database"}, "values": {"unscreened_plasma_energy_of_free_electrons_eV": 4.13, "least_unscreened_plasma_energy_over_polarisations_eV": 2.43, "polarisation_of_plasmon_and_onset": "across c", "lowest_plasmon_eV": 15.37, "interband_onset_eV": null, "reflectance_percent": {"450 nm": 58, "550 nm": 60, "633 nm": 57, "650 nm": 56}, "permittivity_at_633_nm": {"ε1": 0.73, "ε2": 25}, "dip_in_reflectance": {"wavelength_nm": 410, "reflectance_percent": 53}, "interband_ε2": {"0.5 eV": 95, "0.75 eV": 42, "1 eV": 29, "1.25 eV": 24, "1.5 eV": 23, "2 eV": 25, "3 eV": 13, "5 eV": 6.7}, "colour_CIELAB": {"L*": 81, "a*": -3, "b*": 1, "C*": 3}, "sunlight_absorbed_by_an_opaque_piece_percent": 39, "daylight_through_a_10_nm_film_percent": 19, "width_of_hyperbolic_range_eV": 0.0, "absorption_of_a_small_sphere_in_water_um2_per_um3": {"400 to 700 nm": 15, "700 to 1350 nm": 5.6}, "mean_interband_ε2_from_800_to_2500_nm": 37}, "ground_state": {"method": "r²SCAN", "program": "dft", "energy_above_hull_meV_per_atom": 82, "magnetic_order": "none"}, "notes_on_the_results": {"notes": ["The free electrons' plasma energy is 4.13 eV (4.8 across c and 2.4 along c). The plasmon is given for light polarised across c, where the crystal conducts best. That polarisation's ε₁ first rises through zero at 1.72 eV, but with an ε₂ of 21 that is too damped to count as a plasmon. The lowest zero that is sharp, or has little loss, is the plasmon at 15.37 eV.", "For light polarised across c, the ε₂ of the transitions between bands is already over 1 at 0.3 eV, the lowest energy that is looked at, so no onset is given. A clear window, in which it stays under 1 just above the plasmon, is looked for only where the plasmon lies under 5 eV.", "At 633 nm, by axis, ε is −0.89 + 22i across c and 4.0 + 31i along c. Depending on the polarisation, it reflects 56% across c and 59% along c, a contrast of 3 points.", "The absorption of a small sphere of it in water has no strong, clear peak between 0.5 and 5 eV, but rises to 80 μm² per μm³ by 5 eV. The sphere's plasmon needs ε₁ near −3.5 and a small ε₂.", "From 1.28 eV to 1.71 eV, ε₁ is negative for one polarisation and positive for another, and that is the widest of several such stretches. But to count as hyperbolic it has to be larger in size than ε₂ in both, and no such range is 0.05 eV wide. Within that stretch it comes nearest at 1.42 eV, where ε is −4.3 + 22i across c and 5.0 + 26i along c."]}, "run_times": {"this_property": ["r²SCAN single point with independent-particle optics (4 atoms, 784 k-points, 74 bands, k·p interpolation between the k-points): 73 s on 4 vCPUs (Intel Xeon)."]}}